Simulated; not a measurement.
{"material": "NbPd₃ on GaN(000-1)", "family": "contacts to nitride semiconductors", "design": {"semiconductor": "GaN", "face": "(000-1)", "contact": "NbPd3"}, "name": "NbPd₃ on GaN(000-1)", "semiconductor": "GaN", "semiconductor_face": "(000-1)", "contact": "NbPd3", "contact_structure": "relaxed from COD 1538101", "contact_space_group": "I4/mmm", "spin": "none, so any magnetic order is left out", "terminating_element": null, "segregated_element": null, "method": "Periodic cells of alternating semiconductor and contact, each with two interfaces and its own orientation of the contact, which takes the strain. The learned potential PET-MAD chose each cell's endings and arrangement. Our DFT code then relaxed all but the semiconductor's middle in r²SCAN (PAW, 480 eV). A barrier joins r²SCAN's Fermi level to the bulk's HSE06 band edges through the electrostatic potential in that middle, with spin–orbit coupling in the valence edge. It is the named face's, and the interface energy is the mean of that face's and the opposite one's. The interface energy is against the bulk semiconductor and the strained contact, whose strain energy is the learned potential's, at the chemical potentials given, which are in the middle of any range that is left free, and against the pure element for any added atoms. That with no reservoir has each cell at the potentials that favour it least, of those that the two crystals allow. A relaxation has settled once its forces are under 0.12 eV/Å and the next step promises under 0.03 eV, or once they are under 0.35 eV/Å and two steps have gained under 0.03 eV.", "check_against_measurements": {"summary": "This method failed its comparison with measurements on such contacts. Against published electron barriers of 13 contacts on GaN and AlN, it was 1.16 eV off (root mean square), though studies of n-type and p-type layers differ by more than that among themselves. Within one study, the difference between two contacts was 1.00 eV off, which is worse than the 0.42 eV of predicting none. AlGaN₂, BN, most compounds and interface energies are unchecked. That comparison came before the search was made to favour stoichiometric faces, and a rerun of most of its cases was still worse than predicting none. The calculated gaps of GaN and AlN are 3.15 and 5.61 eV, against a measured 3.43 (Liu et al., MRS Proceedings) and 6.02 (Physical Review B 82, 075208, 2010). So these values are this method's, and aren't known to be a real contact's.", "properties": {}}, "notes": ["on this polar face the barrier is rough, as the potential's slope in the semiconductor's middle is followed in a straight line to the face", "every interface is clean and at 0 K; the search lets the outer 3 to 4 Å of each crystal mix, which for a reactive metal can take up most or all of the contact, as that may be only 11 Å thick", "the search is short and can miss the lowest arrangement, and the barriers have no image lowering or band bending", "the k-mesh is shifted to leave out the zone's centre, so states at a band's very edge aren't sampled; a negative barrier means that the Fermi level lies in the band, and its size is rough", "VASP supplied the band edges' small steps from the k-mesh to the true extrema, and the spin–orbit shift", "in choosing the cells, any more or less N than a stoichiometric face has was priced at whichever end of the semiconductor's range of chemical potentials favours it least", "the search could add or remove outer atoms, so the element that meets the contact needn't be the one that usually ends this face"], "electron_barrier_eV": 1.16, "hole_barrier_eV": 1.99, "hse06_band_gap_eV": 3.15, "interface_energy_J_per_m2": 1.55, "interface_energy_with_no_reservoir_J_per_m2": 1.7, "values_are": "means over the cells", "cells_without_a_result": 0, "barrier_standard_error_eV": 0.26, "barrier_standard_error_is": "from these cells' scatter", "chemical_potentials_against_the_elements_eV": {"Ga": -0.65, "N": -0.65, "Nb": -0.89, "Pd": -0.3}, "cells": [{"contact_face": "(112)", "contact_strains_percent": [0.1, -1.8], "area_angstrom2": 52.8, "formula": "Ga53N54Nb12Pd37", "electron_barrier_eV": 0.9, "hole_barrier_eV": 2.25, "interface_energy_J_per_m2": 1.46, "rough_electron_barrier_at_the_opposite_face_eV": 0.9, "k_mesh": [6, 4, 1], "largest_force_eV_per_angstrom": 0.076, "relaxation_settled": true, "thickest_mixed_layer_angstrom": 0.1, "contact_atoms": 49, "contact_atoms_over_3.6_angstrom_from_the_semiconductors": 32, "structure_from_the_learned_potential": {"lattice_angstrom": [[4.783, 2.761, 0.0], [-4.783, 8.284, 0.0], [1.42, 1.8, 37.39]], "species": ["Pd", "Pd", "Pd", "Nb", "Pd", "Nb", "Pd", "Pd", "Nb", "Pd", "Pd", "Pd", "Pd", "Pd", "Pd", "Pd", "Ga", "Nb", "Ga", "Ga", "Ga", "Ga", "N", "N", "N", "N", "N", "N", "Ga", "Ga", "Ga", "Ga", "Ga", "Ga", "N", "N", "N", "N", "N", "N", "Ga", "Ga", "Ga", "Ga", "Ga", "Ga", "N", "N", "N", "N", "N", "N", "Ga", "Ga", "Ga", "Ga", "Ga", "Ga", "N", "N", "N", "N", "N", "N", "Ga", "Ga", "Ga", "Ga", "Ga", "Ga", "N", "N", "N", "N", "N", "N", "Ga", "Ga", "Ga", "Ga", "Ga", "Ga", "N", "N", "N", "N", "N", "N", "Ga", "Ga", "Ga", "Ga", "Ga", "Ga", "N", "N", "N", "N", "N", "N", "Ga", "Ga", "Ga", "Ga", "Ga", "Ga", "N", "N", "N", "N", "N", "N", "Ga", "Ga", "Ga", "Ga", "Ga", "Ga", "N", "N", "N", "N", "N", "N", "Nb", "Nb", "Pd", "Pd", "Pd", "Pd", "Pd", "Pd", "Pd", "Pd", "Pd", "Pd", "Pd", "Nb", "Pd", "Nb", "Nb", "Nb", "Pd", "Pd", "Pd", "Pd", "Pd", "Pd", "Nb", "Nb", "Pd", "Pd", "Pd", "Pd", "Pd", "Pd"], "cartesian_positions_angstrom": [[0.098, 3.036, -15.443], [0.086, 0.224, -15.467], [-2.316, 7.159, -15.483], [2.485, 4.37, -15.421], [2.486, 1.619, -15.477], [0.103, 8.539, -15.398], [-2.305, 4.399, -15.476], [0.109, 5.792, -15.452], [-1.525, 5.848, -13.334], [-1.565, 8.543, -13.198], [-1.523, 3.115, -13.18], [-3.875, 7.155, -13.114], [0.82, 1.625, -13.061], [3.204, 3.038, -13.117], [0.834, 4.443, -13.064], [0.866, 7.188, -13.055], [0.021, 11.027, -10.891], [1.577, 2.76, -10.798], [3.136, 5.551, -10.779], [0.045, 5.547, -10.824], [-1.526, 8.258, -10.764], [1.553, 8.303, -10.777], [-1.583, 6.417, -10.118], [3.179, 3.679, -10.062], [1.607, 0.928, -10.04], [-0.001, 9.239, -10.046], [1.586, 6.458, -10.03], [0.009, 3.652, -10.013], [-1.592, 6.428, -8.124], [0.003, 9.212, -8.103], [1.589, 6.449, -8.089], [3.194, 3.682, -8.062], [-3.186, 9.192, -8.054], [-0.004, 3.678, -8.035], [-1.587, 8.271, -7.484], [1.6, 2.755, -7.455], [-0.003, 5.521, -7.468], [-3.187, 5.528, -7.474], [4.781, 2.764, -7.462], [3.182, 5.518, -7.46], [1.596, 8.288, -5.51], [-1.588, 8.277, -5.51], [3.184, 5.524, -5.492], [-0.002, 5.528, -5.501], [0.001, -0.004, -5.494], [1.598, 2.759, -5.488], [-0.001, 9.202, -4.88], [-3.184, 9.199, -4.88], [1.592, 6.446, -4.879], [-1.596, 6.442, -4.877], [3.19, 3.681, -4.875], [0.0, 3.683, -4.88], [0.0, 9.204, -2.917], [-3.188, 9.204, -2.917], [1.594, 6.443, -2.917], [-1.594, 6.443, -2.917], [3.188, 3.682, -2.917], [0.0, 3.682, -2.917], [1.594, 8.284, -2.277], [-1.594, 8.284, -2.277], [3.188, 5.522, -2.277], [0.0, 5.522, -2.277], [0.0, 0.0, -2.277], [1.594, 2.761, -2.277], [1.594, 8.284, -0.32], [-1.594, 8.284, -0.32], [3.188, 5.522, -0.32], [0.0, 5.522, -0.32], [0.0, 0.0, -0.32], [1.594, 2.761, -0.32], [0.0, 9.204, 0.32], [-3.188, 9.204, 0.32], [1.594, 6.443, 0.32], [-1.594, 6.443, 0.32], [3.188, 3.682, 0.32], [0.0, 3.682, 0.32], [0.0, 9.204, 2.277], [-3.188, 9.204, 2.277], [1.594, 6.443, 2.277], [-1.594, 6.443, 2.277], [3.188, 3.682, 2.277], [0.0, 3.682, 2.277], [1.594, 8.284, 2.917], [-1.594, 8.284, 2.917], [3.188, 5.522, 2.917], [0.0, 5.522, 2.917], [0.0, 0.0, 2.917], [1.594, 2.761, 2.917], [1.595, 8.295, 4.862], [-1.601, 8.289, 4.86], [3.196, 5.521, 4.86], [0.001, 5.526, 4.856], [0.001, 0.003, 4.871], [1.593, 2.757, 4.862], [-0.01, 9.202, 5.512], [-3.188, 9.206, 5.54], [1.599, 6.447, 5.483], [-1.588, 6.451, 5.514], [3.18, 3.678, 5.511], [0.006, 3.687, 5.513], [1.615, 6.456, 7.407], [0.02, 3.689, 7.453], [-1.579, 6.467, 7.455], [3.167, 3.668, 7.452], [-0.03, 9.197, 7.452], [-3.193, 9.204, 7.497], [-3.183, 5.533, 8.037], [-1.585, 2.766, 8.05], [4.763, 2.753, 8.086], [0.035, 5.546, 8.097], [1.576, 2.761, 8.176], [-1.61, 8.276, 8.188], [-3.217, 5.566, 9.943], [-1.571, 2.716, 9.964], [4.686, 2.712, 10.009], [0.13, 5.599, 10.023], [1.559, 2.785, 10.158], [-1.603, 8.254, 10.183], [0.018, 9.181, 10.66], [3.17, 3.703, 10.665], [1.736, 6.531, 10.692], [-1.559, 6.31, 10.73], [-0.09, 3.784, 10.744], [1.487, 0.881, 10.761], [-1.58, 4.642, 12.199], [0.979, 0.589, 12.722], [0.772, 8.897, 12.777], [3.287, 4.54, 12.79], [0.96, 6.064, 12.877], [-1.548, 7.322, 12.849], [0.74, 3.34, 12.867], [3.224, 1.864, 12.938], [-0.76, 6.026, 15.058], [1.591, 7.492, 15.071], [-0.852, 3.274, 15.02], [1.575, 1.936, 15.086], [-3.179, 7.434, 15.055], [-0.82, 8.78, 15.069], [3.991, 3.29, 15.149], [1.611, 4.69, 15.088], [-2.408, 6.108, 17.346], [-0.053, 1.976, 17.327], [2.353, 3.332, 17.394], [-0.03, 7.468, 17.354], [-0.019, 10.237, 17.382], [2.358, 6.115, 17.363], [-2.434, 8.864, 17.362], [-0.039, 4.708, 17.357], [0.743, 6.129, 19.68], [3.128, 2.02, 19.637], [0.731, 0.633, 19.675], [-1.654, 4.768, 19.64], [-1.657, 7.535, 19.637], [0.737, 3.391, 19.659], [0.741, 8.909, 19.648], [3.126, 4.775, 19.645]]}, "structure_relaxed_in_r2scan": {"lattice_angstrom": [[4.783, 2.761, 0.0], [-4.783, 8.284, 0.0], [1.462, 1.731, 37.307]], "species": ["Pd", "Pd", "Pd", "Nb", "Pd", "Nb", "Pd", "Pd", "Nb", "Pd", "Pd", "Pd", "Pd", "Pd", "Pd", "Pd", "Ga", "Nb", "Ga", "Ga", "Ga", "Ga", "N", "N", "N", "N", "N", "N", "Ga", "Ga", "Ga", "Ga", "Ga", "Ga", "N", "N", "N", "N", "N", "N", "Ga", "Ga", "Ga", "Ga", "Ga", "Ga", "N", "N", "N", "N", "N", "N", "Ga", "Ga", "Ga", "Ga", "Ga", "Ga", "N", "N", "N", "N", "N", "N", "Ga", "Ga", "Ga", "Ga", "Ga", "Ga", "N", "N", "N", "N", "N", "N", "Ga", "Ga", "Ga", "Ga", "Ga", "Ga", "N", "N", "N", "N", "N", "N", "Ga", "Ga", "Ga", "Ga", "Ga", "Ga", "N", "N", "N", "N", "N", "N", "Ga", "Ga", "Ga", "Ga", "Ga", "Ga", "N", "N", "N", "N", "N", "N", "Ga", "Ga", "Ga", "Ga", "Ga", "Ga", "N", "N", "N", "N", "N", "N", "Nb", "Nb", "Pd", "Pd", "Pd", "Pd", "Pd", "Pd", "Pd", "Pd", "Pd", "Pd", "Pd", "Nb", "Pd", "Nb", "Nb", "Nb", "Pd", "Pd", "Pd", "Pd", "Pd", "Pd", "Nb", "Nb", "Pd", "Pd", "Pd", "Pd", "Pd", "Pd"], "cartesian_positions_angstrom": [[0.08, 3.121, -15.457], [0.071, 0.302, -15.464], [-2.333, 7.237, -15.481], [2.493, 4.413, -15.374], [2.454, 1.684, -15.482], [0.075, 8.608, -15.348], [-2.333, 4.473, -15.472], [0.092, 5.866, -15.437], [-1.542, 5.911, -13.335], [-1.574, 8.616, -13.212], [-1.522, 3.184, -13.2], [-3.886, 7.24, -13.146], [0.832, 1.69, -13.052], [3.196, 3.13, -13.119], [0.817, 4.514, -13.062], [0.859, 7.261, -13.07], [0.038, 11.006, -10.938], [1.535, 2.723, -10.825], [3.123, 5.537, -10.825], [0.049, 5.541, -10.845], [-1.534, 8.25, -10.799], [1.56, 8.285, -10.807], [-1.582, 6.407, -10.113], [3.171, 3.644, -10.095], [1.604, 0.924, -10.019], [0.006, 9.222, -10.053], [1.59, 6.444, -10.027], [0.004, 3.64, -10.009], [-1.592, 6.418, -8.142], [0.007, 9.202, -8.124], [1.589, 6.439, -8.104], [3.195, 3.668, -8.104], [-3.183, 9.19, -8.063], [-0.001, 3.67, -8.051], [-1.586, 8.262, -7.479], [1.604, 2.753, -7.445], [-0.005, 5.512, -7.462], [-3.185, 5.519, -7.467], [4.78, 2.756, -7.463], [3.185, 5.504, -7.464], [1.597, 8.282, -5.516], [-1.588, 8.272, -5.518], [3.185, 5.514, -5.505], [-0.003, 5.521, -5.508], [-0.001, -0.008, -5.506], [1.599, 2.755, -5.494], [0.0, 9.198, -4.874], [-3.184, 9.194, -4.875], [1.594, 6.44, -4.874], [-1.594, 6.438, -4.87], [3.192, 3.677, -4.867], [-0.001, 3.677, -4.873], [0.0, 9.204, -2.917], [-3.188, 9.204, -2.917], [1.594, 6.443, -2.917], [-1.594, 6.443, -2.917], [3.188, 3.682, -2.917], [0.0, 3.682, -2.917], [1.594, 8.284, -2.277], [-1.594, 8.284, -2.277], [3.188, 5.522, -2.277], [0.0, 5.522, -2.277], [0.0, 0.0, -2.277], [1.594, 2.761, -2.277], [1.594, 8.284, -0.32], [-1.594, 8.284, -0.32], [3.188, 5.522, -0.32], [0.0, 5.522, -0.32], [0.0, 0.0, -0.32], [1.594, 2.761, -0.32], [0.0, 9.204, 0.32], [-3.188, 9.204, 0.32], [1.594, 6.443, 0.32], [-1.594, 6.443, 0.32], [3.188, 3.682, 0.32], [0.0, 3.682, 0.32], [0.0, 9.204, 2.277], [-3.188, 9.204, 2.277], [1.594, 6.443, 2.277], [-1.594, 6.443, 2.277], [3.188, 3.682, 2.277], [0.0, 3.682, 2.277], [1.594, 8.284, 2.917], [-1.594, 8.284, 2.917], [3.188, 5.522, 2.917], [0.0, 5.522, 2.917], [0.0, 0.0, 2.917], [1.594, 2.761, 2.917], [1.59, 8.289, 4.868], [-1.602, 8.284, 4.866], [3.191, 5.517, 4.867], [-0.003, 5.522, 4.864], [-0.004, -0.002, 4.878], [1.591, 2.755, 4.867], [-0.012, 9.198, 5.514], [-3.19, 9.203, 5.529], [1.595, 6.444, 5.482], [-1.594, 6.447, 5.51], [3.179, 3.676, 5.511], [0.003, 3.682, 5.508], [1.607, 6.45, 7.418], [0.008, 3.68, 7.459], [-1.592, 6.456, 7.462], [3.162, 3.67, 7.464], [-0.028, 9.188, 7.466], [-3.196, 9.201, 7.492], [-3.188, 5.523, 8.054], [-1.595, 2.764, 8.051], [4.764, 2.749, 8.073], [0.02, 5.538, 8.077], [1.572, 2.752, 8.16], [-1.617, 8.27, 8.176], [-3.219, 5.54, 9.988], [-1.583, 2.732, 9.994], [4.684, 2.711, 10.004], [0.108, 5.579, 10.015], [1.544, 2.791, 10.16], [-1.613, 8.24, 10.18], [0.0, 9.184, 10.653], [3.17, 3.697, 10.642], [1.697, 6.501, 10.69], [-1.565, 6.316, 10.736], [-0.087, 3.772, 10.711], [1.484, 0.879, 10.775], [-1.531, 4.726, 12.306], [0.934, 0.617, 12.739], [0.773, 8.909, 12.76], [3.26, 4.557, 12.772], [0.949, 6.084, 12.811], [-1.542, 7.39, 12.851], [0.76, 3.348, 12.858], [3.243, 1.889, 12.875], [-0.752, 6.04, 15.006], [1.608, 7.493, 15.012], [-0.83, 3.271, 14.999], [1.599, 1.939, 15.044], [-3.171, 7.443, 15.018], [-0.777, 8.819, 15.048], [4.006, 3.311, 15.104], [1.611, 4.717, 15.035], [-2.399, 6.11, 17.278], [-0.022, 1.982, 17.3], [2.371, 3.338, 17.338], [-0.001, 7.471, 17.312], [-0.001, 10.244, 17.326], [2.383, 6.108, 17.305], [-2.403, 8.862, 17.297], [-0.013, 4.715, 17.293], [0.766, 6.14, 19.616], [3.149, 2.019, 19.582], [0.758, 0.638, 19.59], [-1.621, 4.761, 19.575], [-1.637, 7.53, 19.574], [0.759, 3.398, 19.594], [0.774, 8.908, 19.586], [3.154, 4.782, 19.582]]}}, {"contact_face": "(001)", "contact_strains_percent": [0.1, -3.7], "area_angstrom2": 44.0, "formula": "Ga45N45Nb11Pd36", "electron_barrier_eV": 1.42, "hole_barrier_eV": 1.74, "interface_energy_J_per_m2": 1.64, "rough_electron_barrier_at_the_opposite_face_eV": 1.37, "k_mesh": [6, 4, 1], "largest_force_eV_per_angstrom": 0.072, "relaxation_settled": true, "thickest_mixed_layer_angstrom": 0.0, "contact_atoms": 47, "contact_atoms_over_3.6_angstrom_from_the_semiconductors": 36, "structure_from_the_learned_potential": {"lattice_angstrom": [[4.783, 2.761, 0.0], [-6.377, 5.523, 0.0], [-5.048, 1.428, 39.917]], "species": ["Nb", "Nb", "Nb", "Pd", "Pd", "Pd", "Pd", "Pd", "Pd", "Pd", "Pd", "Pd", "Ga", "Ga", "Ga", "Ga", "Ga", "N", "N", "N", "N", "N", "Ga", "Ga", "Ga", "Ga", "Ga", "N", "N", "N", "N", "N", "Ga", "Ga", "Ga", "Ga", "Ga", "N", "N", "N", "N", "N", "Ga", "Ga", "Ga", "Ga", "Ga", "N", "N", "N", "N", "N", "Ga", "Ga", "Ga", "Ga", "Ga", "N", "N", "N", "N", "N", "Ga", "Ga", "Ga", "Ga", "Ga", "N", "N", "N", "N", "N", "Ga", "Ga", "Ga", "Ga", "Ga", "N", "N", "N", "N", "N", "Ga", "Ga", "Ga", "Ga", "Ga", "N", "N", "N", "N", "N", "Ga", "Ga", "Ga", "Ga", "Ga", "N", "N", "N", "N", "N", "Pd", "Pd", "Pd", "Nb", "Nb", "Pd", "Pd", "Pd", "Pd", "Pd", "Pd", "Pd", "Pd", "Pd", "Nb", "Nb", "Nb", "Pd", "Pd", "Pd", "Pd", "Pd", "Pd", "Pd", "Pd", "Pd", "Nb", "Nb", "Nb", "Pd", "Pd", "Pd", "Pd", "Pd", "Pd"], "cartesian_positions_angstrom": [[-2.949, 5.031, -14.967], [-0.292, 0.428, -14.966], [0.777, 4.114, -14.921], [-1.626, 2.729, -14.933], [-0.558, 6.42, -14.906], [2.102, 1.806, -14.906], [-1.12, 4.552, -12.95], [0.207, 2.252, -12.948], [-3.489, 3.161, -12.95], [2.606, 3.654, -12.953], [-4.765, 5.505, -12.933], [-2.382, 6.902, -12.934], [-1.593, 2.756, -10.81], [-0.014, 5.533, -10.717], [1.6, 2.736, -10.716], [0.005, -0.001, -10.718], [-3.182, 5.52, -10.716], [-0.002, 3.676, -10.076], [-3.18, 3.677, -10.068], [3.193, 3.683, -10.068], [-1.594, 6.442, -10.038], [-4.779, 6.435, -10.038], [-0.003, 3.676, -8.1], [-3.183, 3.675, -8.092], [3.189, 3.683, -8.092], [-1.595, 6.441, -8.072], [1.595, 0.915, -8.072], [1.594, 2.761, -7.47], [0.003, 5.516, -7.47], [4.779, 2.76, -7.46], [-1.592, 2.758, -7.467], [-3.188, 5.513, -7.461], [-3.187, 5.519, -5.5], [-1.592, 2.761, -5.504], [0.003, 5.52, -5.506], [-0.001, 0.0, -5.5], [1.594, 2.763, -5.506], [-4.782, 6.443, -4.876], [-3.188, 3.678, -4.874], [-1.593, 6.441, -4.876], [3.187, 3.681, -4.874], [0.0, 3.68, -4.875], [-4.783, 6.443, -2.917], [-3.188, 3.682, -2.917], [-1.594, 6.443, -2.917], [3.188, 3.682, -2.917], [0.0, 3.682, -2.917], [-3.188, 5.522, -2.277], [-1.594, 2.761, -2.277], [0.0, 5.522, -2.277], [0.0, 0.0, -2.277], [1.594, 2.761, -2.277], [-3.188, 5.522, -0.32], [-1.594, 2.761, -0.32], [0.0, 5.522, -0.32], [0.0, 0.0, -0.32], [1.594, 2.761, -0.32], [-4.783, 6.443, 0.32], [-3.188, 3.682, 0.32], [-1.594, 6.443, 0.32], [3.188, 3.682, 0.32], [0.0, 3.682, 0.32], [-4.783, 6.443, 2.277], [-3.188, 3.682, 2.277], [-1.594, 6.443, 2.277], [3.188, 3.682, 2.277], [0.0, 3.682, 2.277], [-3.188, 5.522, 2.917], [-1.594, 2.761, 2.917], [0.0, 5.522, 2.917], [0.0, 0.0, 2.917], [1.594, 2.761, 2.917], [-3.19, 5.527, 4.863], [-1.592, 2.762, 4.868], [0.001, 5.522, 4.863], [-0.0, 0.006, 4.868], [1.596, 2.764, 4.865], [-4.782, 6.447, 5.513], [-3.189, 3.685, 5.502], [-1.594, 6.444, 5.502], [3.186, 3.682, 5.515], [0.002, 3.684, 5.512], [-1.592, 6.452, 7.444], [-3.182, 3.685, 7.443], [0.011, 3.678, 7.464], [1.594, 0.937, 7.464], [3.169, 3.675, 7.469], [-1.596, 2.766, 8.084], [-1.595, 8.285, 8.085], [-0.0, 5.539, 8.092], [-3.178, 5.519, 8.093], [1.583, 2.758, 8.143], [0.008, 0.061, 10.025], [-1.539, 2.739, 10.026], [-0.007, 5.51, 10.023], [-3.207, 5.525, 10.026], [1.588, 2.764, 10.161], [3.2, 3.684, 10.626], [-0.024, 3.719, 10.673], [-4.767, 6.412, 10.672], [-1.612, 6.479, 10.692], [-3.17, 3.653, 10.698], [-4.411, 5.734, 12.693], [-0.447, 4.372, 12.705], [3.143, 3.844, 12.732], [-1.771, 6.719, 12.692], [-3.021, 3.364, 12.694], [-0.023, 6.459, 14.706], [-2.42, 5.079, 14.707], [2.638, 1.882, 14.742], [0.226, 0.487, 14.767], [1.311, 4.158, 14.805], [-1.086, 2.776, 14.833], [-2.963, 3.26, 16.775], [0.783, 2.317, 16.796], [-1.882, 6.913, 16.749], [-4.283, 5.558, 16.768], [-0.552, 4.618, 16.799], [3.162, 3.696, 16.76], [-0.026, 6.466, 18.83], [-1.09, 2.781, 18.833], [2.639, 1.861, 18.833], [-2.416, 5.085, 18.83], [1.306, 4.165, 18.836], [0.239, 0.476, 18.83], [-4.278, 5.544, 20.873], [-0.557, 4.623, 20.872], [3.164, 3.701, 20.878], [0.771, 2.318, 20.876], [-1.884, 6.922, 20.886], [-2.95, 3.242, 20.879], [0.244, 0.48, 22.933], [-2.417, 5.078, 22.93], [1.305, 4.161, 22.927], [2.63, 1.858, 22.93], [-0.022, 6.462, 22.933], [-1.085, 2.78, 22.928]]}, "structure_relaxed_in_r2scan": {"lattice_angstrom": [[4.783, 2.761, 0.0], [-6.377, 5.523, 0.0], [-5.09, 1.412, 39.86]], "species": ["Nb", "Nb", "Nb", "Pd", "Pd", "Pd", "Pd", "Pd", "Pd", "Pd", "Pd", "Pd", "Ga", "Ga", "Ga", "Ga", "Ga", "N", "N", "N", "N", "N", "Ga", "Ga", "Ga", "Ga", "Ga", "N", "N", "N", "N", "N", "Ga", "Ga", "Ga", "Ga", "Ga", "N", "N", "N", "N", "N", "Ga", "Ga", "Ga", "Ga", "Ga", "N", "N", "N", "N", "N", "Ga", "Ga", "Ga", "Ga", "Ga", "N", "N", "N", "N", "N", "Ga", "Ga", "Ga", "Ga", "Ga", "N", "N", "N", "N", "N", "Ga", "Ga", "Ga", "Ga", "Ga", "N", "N", "N", "N", "N", "Ga", "Ga", "Ga", "Ga", "Ga", "N", "N", "N", "N", "N", "Ga", "Ga", "Ga", "Ga", "Ga", "N", "N", "N", "N", "N", "Pd", "Pd", "Pd", "Nb", "Nb", "Pd", "Pd", "Pd", "Pd", "Pd", "Pd", "Pd", "Pd", "Pd", "Nb", "Nb", "Nb", "Pd", "Pd", "Pd", "Pd", "Pd", "Pd", "Pd", "Pd", "Pd", "Nb", "Nb", "Nb", "Pd", "Pd", "Pd", "Pd", "Pd", "Pd"], "cartesian_positions_angstrom": [[-2.903, 5.054, -14.946], [-0.25, 0.442, -14.946], [0.813, 4.126, -14.874], [-1.595, 2.738, -14.925], [-0.502, 6.418, -14.896], [2.144, 1.838, -14.894], [-1.09, 4.554, -12.944], [0.237, 2.262, -12.945], [-3.461, 3.172, -12.926], [2.639, 3.666, -12.928], [-4.694, 5.536, -12.95], [-2.308, 6.935, -12.949], [-1.584, 2.764, -10.813], [-0.022, 5.518, -10.732], [1.585, 2.75, -10.726], [0.001, 0.012, -10.765], [-3.189, 5.525, -10.749], [-0.009, 3.677, -10.044], [-3.183, 3.682, -10.079], [3.191, 3.691, -10.069], [-1.599, 6.452, -10.053], [-4.781, 6.441, -10.043], [-0.013, 3.675, -8.097], [-3.191, 3.675, -8.11], [3.181, 3.685, -8.106], [-1.606, 6.445, -8.096], [1.587, 0.914, -8.091], [1.589, 2.759, -7.466], [-0.006, 5.522, -7.47], [4.771, 2.762, -7.462], [-1.605, 2.758, -7.459], [-3.194, 5.514, -7.465], [-3.192, 5.518, -5.508], [-1.6, 2.759, -5.506], [-0.003, 5.522, -5.511], [-0.006, -0.001, -5.506], [1.591, 2.76, -5.509], [-4.786, 6.441, -4.874], [-3.193, 3.68, -4.871], [-1.598, 6.441, -4.874], [3.184, 3.68, -4.871], [-0.004, 3.681, -4.874], [-4.783, 6.443, -2.917], [-3.188, 3.682, -2.917], [-1.594, 6.443, -2.917], [3.188, 3.682, -2.917], [0.0, 3.682, -2.917], [-3.188, 5.522, -2.277], [-1.594, 2.761, -2.277], [0.0, 5.522, -2.277], [0.0, 0.0, -2.277], [1.594, 2.761, -2.277], [-3.188, 5.522, -0.32], [-1.594, 2.761, -0.32], [0.0, 5.522, -0.32], [0.0, 0.0, -0.32], [1.594, 2.761, -0.32], [-4.783, 6.443, 0.32], [-3.188, 3.682, 0.32], [-1.594, 6.443, 0.32], [3.188, 3.682, 0.32], [0.0, 3.682, 0.32], [-4.783, 6.443, 2.277], [-3.188, 3.682, 2.277], [-1.594, 6.443, 2.277], [3.188, 3.682, 2.277], [0.0, 3.682, 2.277], [-3.188, 5.522, 2.917], [-1.594, 2.761, 2.917], [0.0, 5.522, 2.917], [0.0, 0.0, 2.917], [1.594, 2.761, 2.917], [-3.189, 5.528, 4.866], [-1.591, 2.763, 4.873], [0.001, 5.524, 4.866], [0.0, 0.006, 4.873], [1.596, 2.765, 4.87], [-4.779, 6.448, 5.515], [-3.189, 3.687, 5.501], [-1.593, 6.445, 5.502], [3.186, 3.683, 5.514], [0.004, 3.688, 5.514], [-1.59, 6.454, 7.447], [-3.182, 3.69, 7.446], [0.011, 3.686, 7.47], [1.597, 0.936, 7.472], [3.17, 3.678, 7.474], [-1.595, 2.771, 8.077], [-1.593, 8.287, 8.081], [0.003, 5.548, 8.1], [-3.171, 5.522, 8.102], [1.582, 2.76, 8.141], [0.003, 0.06, 10.028], [-1.547, 2.744, 10.024], [-0.01, 5.527, 10.044], [-3.197, 5.523, 10.046], [1.577, 2.761, 10.161], [3.19, 3.689, 10.614], [-0.033, 3.728, 10.676], [-4.767, 6.406, 10.676], [-1.616, 6.494, 10.727], [-3.161, 3.649, 10.726], [-4.406, 5.696, 12.681], [-0.445, 4.383, 12.696], [3.143, 3.83, 12.704], [-1.79, 6.749, 12.733], [-3.004, 3.328, 12.726], [-0.026, 6.451, 14.679], [-2.424, 5.066, 14.673], [2.636, 1.873, 14.738], [0.226, 0.485, 14.765], [1.312, 4.15, 14.806], [-1.082, 2.772, 14.828], [-2.967, 3.257, 16.767], [0.787, 2.309, 16.771], [-1.877, 6.897, 16.742], [-4.284, 5.554, 16.76], [-0.55, 4.6, 16.79], [3.168, 3.69, 16.732], [-0.026, 6.46, 18.821], [-1.09, 2.773, 18.813], [2.638, 1.856, 18.816], [-2.417, 5.077, 18.821], [1.305, 4.156, 18.818], [0.242, 0.474, 18.814], [-4.275, 5.541, 20.858], [-0.557, 4.615, 20.862], [3.166, 3.698, 20.865], [0.775, 2.316, 20.846], [-1.883, 6.919, 20.849], [-2.952, 3.238, 20.847], [0.245, 0.478, 22.89], [-2.417, 5.077, 22.892], [1.304, 4.159, 22.899], [2.63, 1.857, 22.893], [-0.022, 6.461, 22.892], [-1.086, 2.777, 22.904]]}}], "notes_on_the_results": {"notes": ["the search could add or remove atoms at the chemical potentials given, as if from a reservoir, and the interface energy includes what that gained; had the two crystals been their only source, with pure elements left over, the same cells would give 1.70 J/m², or less if those elements reacted in turn"]}, "run_times": ["structure search with the learned potential PET-MAD, 2 runs (137 to 156 atoms): 813 to 834 s each on 16 vCPUs (AMD EPYC).", "r²SCAN relaxation in our DFT code, 2 runs (137 to 156 atoms): 282 to 413 s each on 16 vCPUs (AMD EPYC).", "r²SCAN single point in our DFT code (156 atoms): 1,027 s on 16 vCPUs (AMD EPYC).", "r²SCAN single point in our DFT code (137 atoms): 319 s on 16 vCPUs (AMD EPYC)."]}